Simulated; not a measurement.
{"formula": "Ba3ZnSb2O9", "space_group": "P6_3/mmc", "property": "Raman spectrum", "method": {"name": "harmonic modes at Γ, from force constants, Born charges and Raman tensors by perturbation theory in r²SCAN, with Placzek's formula for a powder's areas at 532 nm and 300 K, off resonance", "program": "The DFT code, with our own scripts for the modes, their symmetries and their areas", "known_error": "In our tests on 40 insulators, half of 110 measured Raman lines were met within 1.4%, and nine in ten within 7%; the line of largest area was the one that is measured strongest in 8 of 10 crystals (whose spectra we took from memory), and no efficiency was set against a measured one."}, "notes": ["Strongest means of largest area. Widths aren't calculated, and a narrow line may stand taller.", "Only a few kinds of bond are examined in naming a mode's motion, so it may also stretch others.", "The values leave out spin–orbit coupling.", "The remaining notes are on the crystal's structure and ground state.", "The gap in r²SCAN is typically 20 to 30% too narrow, by our tests."], "values": {"lines_allowed_by_symmetry": 19, "strongest_line_cm-1": 754, "strongest_line_percent_of_area": 54, "strongest_line_efficiency_1e-9_per_cm_per_sr": 370, "total_efficiency_1e-9_per_cm_per_sr": 690, "lines": [{"frequency_cm-1": 40, "symmetry": "E1g", "area_percent_of_strongest": null, "kinetic_energy_and_motion": "O 60%, Sb 23%, Ba 18%"}, {"frequency_cm-1": 46, "symmetry": "E2g", "area_percent_of_strongest": null, "kinetic_energy_and_motion": "Ba 50%, Sb 29%, O 21%"}, {"frequency_cm-1": 91, "symmetry": "A1g", "area_percent_of_strongest": 6, "kinetic_energy_and_motion": "Ba 98%"}, {"frequency_cm-1": 104, "symmetry": "E1g", "area_percent_of_strongest": "<1", "kinetic_energy_and_motion": "Ba 80%, O 20%"}, {"frequency_cm-1": 108, "symmetry": "E2g", "area_percent_of_strongest": 8, "kinetic_energy_and_motion": "Ba 98%"}, {"frequency_cm-1": 117, "symmetry": "E2g", "area_percent_of_strongest": "<1", "kinetic_energy_and_motion": "O 45%, Ba 43%"}, {"frequency_cm-1": 164, "symmetry": "E2g", "area_percent_of_strongest": 1, "kinetic_energy_and_motion": "O 71%, Sb 21%"}, {"frequency_cm-1": 203, "symmetry": "E1g", "area_percent_of_strongest": 3, "kinetic_energy_and_motion": "Sb 65%, O 33%"}, {"frequency_cm-1": 281, "symmetry": "A1g", "area_percent_of_strongest": 8, "kinetic_energy_and_motion": "Sb 67%, O 32%"}, {"frequency_cm-1": 307, "symmetry": "E1g", "area_percent_of_strongest": 1, "kinetic_energy_and_motion": "O 99%"}, {"frequency_cm-1": 314, "symmetry": "E2g", "area_percent_of_strongest": 6, "kinetic_energy_and_motion": "O 96%"}, {"frequency_cm-1": 385, "symmetry": "A1g", "area_percent_of_strongest": 3, "kinetic_energy_and_motion": "O 74%, Sb 24%"}, {"frequency_cm-1": 385, "symmetry": "E2g", "area_percent_of_strongest": "<1", "kinetic_energy_and_motion": "O 79%, Sb 21%"}, {"frequency_cm-1": 414, "symmetry": "E1g", "area_percent_of_strongest": 1, "kinetic_energy_and_motion": "O 98%; stretches Sb–O"}, {"frequency_cm-1": 487, "symmetry": "E2g", "area_percent_of_strongest": 2, "kinetic_energy_and_motion": "O 97%; stretches Sb–O"}, {"frequency_cm-1": 608, "symmetry": "E2g", "area_percent_of_strongest": 7, "kinetic_energy_and_motion": "O 90%; stretches Sb–O"}, {"frequency_cm-1": 610, "symmetry": "E1g", "area_percent_of_strongest": 6, "kinetic_energy_and_motion": "O 90%; stretches Sb–O"}, {"frequency_cm-1": 612, "symmetry": "A1g", "area_percent_of_strongest": 31, "kinetic_energy_and_motion": "O 98%; stretches Sb–O"}, {"frequency_cm-1": 754, "symmetry": "A1g", "area_percent_of_strongest": 100, "kinetic_energy_and_motion": "O 94%; stretches Sb–O"}], "optical_modes_by_where_symmetry_allows_them": {"Raman": "5A1g + 6E1g + 8E2g", "infrared": "6A2u + 8E1u", "neither Raman nor infrared": "A1u + 2A2g + 6B1g + 2B1u + B2g + 6B2u + 7E2u"}, "mean_electronic_permittivity": 3.96}, "structure": {"cell": {"a": 5.865, "c": 14.493}, "sites": [["Ba", "2b", 0, 0, 0.25], ["Ba", "4f", "1/3", "2/3", 0.088], ["Zn", "2a", 0, 0, 0], ["Sb", "4f", "1/3", "2/3", 0.6516], ["O", "6h", 0.5185, 0.037, 0.25], ["O", "12k", 0.1693, 0.3386, 0.5841]], "relaxed_in": "r²SCAN", "starting_structure": "a measured one from the Crystallography Open Database"}, "ground_state": {"method": "r²SCAN", "program": "dft", "energy_above_hull_meV_per_atom": 0, "magnetic_order": "none"}, "notes_on_the_results": {"notes": ["Its lines under 50 cm⁻¹ aren't counted among the strongest, in the shares or in the efficiencies. They lie close to the laser's own line, and their areas go nearly as the inverse square of an unsure frequency. As calculated, and in percent of the strongest line above 50 cm⁻¹, those areas are 3 at 40 and 2 at 46 cm⁻¹.", "In the vibration at 754 cm⁻¹, with the largest move of an atom taken as 0.1 Å, the first-order changes of length include −0.01 to +0.11 Å for Sb–O (1.93 to 2.07 Å long, and changing most at 1.93) and −0.10 Å for Zn–O (2.11 Å long).", "For the three strongest lines above 50 cm⁻¹, the sites with at least 15% of the kinetic energy are: O2 (94%) in the A1g line at 754 cm⁻¹; O1 (98%) in the A1g line at 612 cm⁻¹; Sb (67%) and O2 (31%) in the A1g line at 281 cm⁻¹. An element's sites are numbered in the structure's order.", "A separate calculation of its harmonic spectrum, by frozen waves, found no imaginary mode at its own wavevectors."]}, "run_times": {"this_property": ["r²SCAN DFPT Γ-point phonons, permittivity and Born charges with their ground state (30 atoms, 32 k-points, further k-points of its own for the field's response): 83 s on 16 vCPUs (AMD EPYC).", "r²SCAN DFPT Raman tensors and χ⁽²⁾ with their ground state (30 atoms, 18 k-points, 50-point k-mesh for the density and further k-points of its own for the field's response): 1.9 min on 16 vCPUs (AMD EPYC).", "Together these used 52 vCPU-minutes."]}}